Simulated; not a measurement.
{"formula": "HgP2H4", "space_group": "Cc", "property": "Bader charges", "method": {"name": "r²SCAN, with Bader's analysis of the density", "program": "our DFT code", "known_error": "In our tests on over 100 crystals, our DFT code's and VASP's mean charges of an element differed by 0.01 e in the median, and by about 0.3 e at most, in perchlorates, where our DFT code's match a calculation with all the electrons."}, "notes": ["A Bader charge is not an oxidation state: in a salt it's usually smaller, and in an alloy it also counts how the atoms share the space.", "Our own script averages the atoms' charges, and gives any maximum of the density on a bond between two like atoms of a non-metal or metalloid to those atoms.", "The values leave out spin–orbit coupling.", "The remaining notes are on the crystal's structure and ground state.", "In a crystal of molecules, the gap in r²SCAN was typically 35 to 45% narrower than by G₀W₀ in our tests."], "caution": "The crystal's structure or ground state is in some doubt; see the notes after the results.", "structure": {"cell": {"a": 5.644, "b": 14.16, "c": 6.767, "beta": 106.78}, "sites": [["Hg", "4a", 0, 0.0498, 0], ["P", "4a", 0.0027, 0.3228, -0.007], ["P", "4a", 0.1021, 0.1893, 0.4737], ["H", "4a", -0.0372, 0.3532, 0.786], ["H", "4a", 0.0224, 0.4168, 0.0704], ["H", "4a", 0.1039, 0.2898, 0.4856], ["H", "4a", 0.148, 0.1791, 0.6905]], "relaxed_in": "r²SCAN", "starting_structure": "a calculated one from the Alexandria database"}, "values": {"mean_charges_e": {"Hg": 0.01, "P": 1.0, "H": -0.5}, "mean_basin_volumes_Å3": {"Hg": 42.9, "P": 20.2, "H": 10.5}}, "ground_state": {"method": "r²SCAN", "program": "our DFT code", "energy_above_hull_meV_per_atom": 46, "magnetic_order": "none"}, "notes_on_the_results": {"notes": ["The basins leave out 3% of the cell, where the density is under 0.001 electrons per bohr³.", "The remaining notes are on the crystal's structure and ground state.", "The crystal's relaxation moved far from the starting structure.", "Started from a learned potential's guess instead, DFT relaxes the crystal into another form, with space group Cc and 17.55 Å³ per atom, which is 4 meV per atom lower."]}, "run_times": {"this_property": ["Our DFT code, r²SCAN single point with Bader charges (14 atoms, 160 k-points): 8 s on 16 vCPUs (Intel Xeon)."]}}